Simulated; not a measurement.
{"formula": "BaBe2Si2O7", "space_group": "Pmn2_1", "property": "large polarons", "method": {"name": "r²SCAN, by Fröhlich's model and Feynman's solution of it, from the band masses, the Born charges and the vibrations at Γ", "program": "dft", "known_error": "In our tests on six simple semiconductors and halides, the electrons' coupling lay within 20% of the value that follows from measurements in five (listed by Devreese, arXiv:cond-mat/0004497) and was half of it in CuCl (whose measured phonon we took from memory), and holes, edges of d or f bands and compounds of Pb, Bi or Po weren't tested."}, "notes": ["Masses are in electron masses, at the polar phonons' energy from each band edge, and α is the Fröhlich coupling. The model leaves out short-range forces, which can trap a carrier whatever its α.", "Here k is in the reciprocal vectors of the cell that is given.", "The remaining notes are on the crystal's structure and ground state.", "The gap in r²SCAN is typically 20 to 30% too narrow, by our tests."], "structure": {"cell": {"a": 11.648, "b": 4.918, "c": 4.675}, "sites": [["Ba", "2a", 0, 0.2027, 0], ["Be", "4b", 0.2491, 0.8308, 0.007], ["Si", "4b", 0.1285, 0.675, 0.5209], ["O", "2a", 0, 0.7751, 0.4093], ["O", "4b", 0.133, 0.7302, 0.8603], ["O", "4b", 0.1394, 0.3553, 0.4522], ["O", "4b", 0.2231, 0.8663, 0.3579]], "relaxed_in": "r²SCAN", "starting_structure": "a measured one from the Crystallography Open Database"}, "values": {"electron_frohlich_coupling": 2.76, "electron_polaron_binding_meV": 158, "electron_polaron_mass_m_e": 0.79, "hole_frohlich_coupling": 10.4, "hole_polaron_binding_meV": null, "hole_polaron_mass_m_e": null, "mean_longitudinal_polar_phonon_meV": 55}, "ground_state": {"method": "r²SCAN", "program": "dft", "energy_above_hull_meV_per_atom": 0, "magnetic_order": "none"}, "notes_on_the_results": {"notes": ["ε∞ is 2.90 and ε₀ is 9.18, and 1/ε∞ − 1/ε₀, as a mean over directions, is 0.236. The longitudinal polar modes that screen most lie between 17 and 135 meV. One mean stands for them only roughly.", "Electrons, at Γ: the conductivity mass is 0.45, and α uses ⟨√m⟩² = 0.45. Summed over the polar modes, α is 2.76, and with a mean phonon of 55 meV the length √(ħ/2mω) is 12.3 Å. The polaron is bound by 158 meV, and its mass is 0.79.", "Holes, at the zone-boundary point k = (0.5, 0.5, 0.5): the conductivity mass is 5.7, and α uses ⟨√m⟩² = 6.4, over 2 bands. Summed over the polar modes, α is 10.38, and with a mean phonon of 55 meV the length √(ħ/2mω) is 3.3 Å. The polaron is bound by 789 meV, and its mass is 1700. With the band's anisotropy, the coupling is taken to add to the polaron's mass as α = 12.07 would in a round band. The bands' mixing, which is left out, would make the polaron heavier. By direction and band, the masses run from about 2.3 to 16 or more, so one mass stands for them only roughly. The polaron's binding and mass count as no value, since so strongly coupled a carrier may well trap itself and hop, which a large polaron's model doesn't describe."]}, "run_times": {"this_property": ["r²SCAN DFPT Γ-point phonons, permittivity and Born charges with their ground state (24 atoms, 32 k-points, further k-points of its own for the field's response): 42 s on 16 vCPUs (AMD EPYC).", "r²SCAN single point with band energies, 2 runs (24 atoms, 32 k-points, bands at 56 k-points): 12 to 16 s each on 16 vCPUs (AMD EPYC).", "Together these used 19 vCPU-minutes."]}}